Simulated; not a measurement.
{"formula": "Ba7SrAu3", "space_group": "P3m1", "property": "one free layer's structure and bands, and the energy to peel it off the crystal", "method": {"name": "r²SCAN+rVV10", "program": "dft", "known_error": "In our tests its exfoliation energies lay within the wide scatter of measurements for three crystals and 35% under the one measurement for a fourth, and of gapless layers only graphene has been compared, whose work function it put 0.3 eV too low."}, "notes": ["Energies are for each Å² that the layer has in the crystal.", "The layer's values leave out spin–orbit coupling.", "The layer was relaxed with about 14 Å of vacuum between its images, keeping its symmetry, and wasn't tested for distortions or unstable vibrations. Its cell is converged to about 0.3% by its stress, with any steps made between relaxations in fixed cells.", "The space group and the ground state are the bulk crystal's, as are the sizes of the errors in the later notes, though their warnings about the method hold for the layer too."], "caution": "Some of these results are doubtful; see the notes after them.", "structure": {"free_layer": {"layer_group_in_its_standard_setting": "p3m1", "cell": {"a": 9.428, "b": 9.428, "gamma": 120.0}, "columns": ["element", "x", "y", "height_Å"], "atoms": [["Ba", 0.1623, 0.3247, -1.749], ["Ba", 0.1623, 0.8377, -1.749], ["Ba", 0.6753, 0.8377, -1.749], ["Ba", 0.0, 0.0, 1.742], ["Ba", 0.5039, 0.0079, 1.749], ["Ba", 0.5039, 0.4961, 1.749], ["Ba", 0.9921, 0.4961, 1.749], ["Sr", 0.6667, 0.3333, -1.582], ["Au", 0.3348, 0.1674, -0.005], ["Au", 0.8326, 0.1674, -0.005], ["Au", 0.8326, 0.6652, -0.005]], "relaxed_in": "r²SCAN+rVV10"}, "bulk_crystal": {"cell": {"a": 9.273, "c": 7.49}, "sites": [["Ba", "1a", 0, 0, 0], ["Ba", "3d", 0.4963, 0.5037, 0.0143], ["Ba", "3d", 0.8349, 0.1651, 0.5244], ["Sr", "1b", "1/3", "2/3", 0.5339], ["Au", "3d", 0.1696, 0.8304, 0.7629]], "relaxed_in": "r²SCAN+rVV10", "starting_structure": "a calculated one from the Alexandria database"}}, "values": {"exfoliation_energy_meV_per_Å2": 33.5, "exfoliation_energy_meV_per_atom": 227, "exfoliation_energy_from_a_better_stacking_meV_per_Å2": 34.8, "layer_band_gap_eV": 0.0, "layer_states_at_fermi_level_per_eV_per_atom": 0.93, "layer_work_function_eV": 2.47, "layer_magnetic_order": null, "layer_thickness_between_outermost_nuclei_Å": 3.5, "layer_strain_when_freed_percent": 1.7, "layer_spacing_in_the_crystal_Å": 7.49, "shortest_contact_between_layers_Å": 4.69}, "ground_state": {"method": "r²SCAN+rVV10", "program": "dft", "energy_above_hull_meV_per_atom": 20, "magnetic_order": "ferromagnetic", "kind_of_order_is_decided_in_this_method": false}, "notes_on_the_results": {"notes": ["Those differ slightly, which adds to the error of any difference between the runs, and can by itself fail a check.", "By an estimate from runs of rigid layers, the crystal would gain 1.3 meV/Å² by sliding its layers to another stacking.", "The crystal's moments died in the free layer, and its values are without them. But its runs passed through a lower state on the way, so it may well be magnetic, and no order is given.", "The shortest contact between the crystal's layers is Ba–Ba, which may be partly a chemical bond, unlike those in the van der Waals crystals of our tests.", "The remaining notes are on the crystal's structure and ground state.", "The magnetic order is undecided, since a rougher run with opposed spins, which are slight within the atomic spheres, ended near or below parallel spins and wasn't followed up. DFT often gives a metal weak moments that the real one lacks, so this one's may not be real."]}, "run_times": {"this_property": ["r²SCAN+rVV10 single point, 8 runs (11 atoms, 324 k-points, spin-polarised): 1.8 to 10 min each on 16 vCPUs, summing to 39 min.", "r²SCAN+rVV10 single point, 3 runs (11 atoms, 36 k-points, spin-polarised, cell with vacuum): 3.5 to 12 min each on 16 vCPUs (AMD EPYC), summing to 22 min.", "r²SCAN+rVV10 single point (11 atoms, 36 k-points, cell with vacuum): 81 s on 4 vCPUs (AMD EPYC).", "r²SCAN+rVV10 relaxation in a fixed cell, 3 runs (11 atoms, 36 k-points, cell with vacuum): from 79 s (3 steps) to 15 min (spin-polarised, 5 steps) on 16 vCPUs, summing to 18 min.", "r²SCAN+rVV10 single point with band energies (11 atoms, 36 k-points, bands at 46 k-points, cell with vacuum): 63 s on 16 vCPUs (AMD EPYC).", "Together these used 21 vCPU-hours."]}}